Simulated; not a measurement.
{"formula": "MgZnF4", "space_group": "Pnc2", "property": "electric field gradients and quadrupole couplings", "method": {"name": "r²SCAN", "program": "dft", "known_error": "In our tests on 74 crystals, 83 quadrupole couplings of various elements lay typically 10% from the measured ones, and within 25% four times in five, though small ones can be far off."}, "notes": ["The gradients are for atoms at rest. Vzz is the tensor's principal value of largest size. A coupling is the size of eQVzz/h, for the isotope's tabulated quadrupole moment Q (Stone, IAEA, INDC(NDS)-0833, 2021). A site's number counts its element's sites in the structure's order.", "The remaining notes are on the crystal's structure and ground state.", "The gap of a halide in r²SCAN is typically 25 to 35% too narrow, by our tests."], "caution": "Some of these results are doubtful; see the notes after them.", "values": {"sites": {"Mg": {"Vzz_1e21_V_per_m2": -0.22, "asymmetry": 0.71, "isotope": "25Mg", "quadrupole_coupling_size_MHz": 1.08, "highest_NQR_line_MHz": 0.3}, "Zn": {"Vzz_1e21_V_per_m2": -1.34, "asymmetry": 0.23, "Vzz_axis": "at 42° to its shortest bond (to F)", "isotope": "67Zn", "quadrupole_coupling_size_MHz": 3.96, "highest_NQR_line_MHz": 1.17}, "F1": {"Vzz_1e21_V_per_m2": -5.89, "asymmetry": 0.64}, "F2": {"Vzz_1e21_V_per_m2": -7.07, "asymmetry": 0.83}}}, "structure": {"cell": {"a": 5.096, "b": 4.63, "c": 5.606}, "sites": [["Mg", "2a", 0, 0, 0], ["Zn", "2b", 0.5, 0, 0.3183], ["F", "4c", 0.1631, 0.2331, 0.2685], ["F", "4c", 0.3268, 0.7276, 0.5407]], "relaxed_in": "r²SCAN", "starting_structure": "a calculated one from the Alexandria database"}, "ground_state": {"method": "r²SCAN", "program": "dft", "energy_above_hull_meV_per_atom": 6, "magnetic_order": "none"}, "notes_on_the_results": {"notes": ["Where the asymmetry is near 1, Vzz's sign and axis say little."]}, "run_times": {"this_property": ["r²SCAN single point with electric field gradients (12 atoms, 300 k-points): 17 s on 4 vCPUs (AMD EPYC)."]}}